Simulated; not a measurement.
{"series": "The (-201) twin boundary in monoclinic crystals", "what_changes": "the crystal", "about": "These values are gathered from the members' own records, and the series may have further members that aren't given here. A pair of members is compared in the methods that have both. The methods disagree on it if two put it in opposite orders, each by more than any stated margin, and it's otherwise too close to tell if one is within that margin. Signs are counted likewise. A percentage is null where the mean size is within the margin. Agreement between methods doesn't show that they're right.", "quantities": [{"quantity": "the boundary's energy, in J/m²", "methods_and_checks": ["DFT at 0 K in the DFT code, on the lowest form that a search with potentials found, but for any that was set aside. r²SCAN relaxed it, and HSE06 and PBEsol are single points, scaled to their own bulk volumes. The boundary has the crystal's own composition. The parted faces keep the boundary's repeat, with no larger reconstruction, and may keep part of the boundary. A larger repeat or a further search may find a weaker cut. Too few measurements could be compared to pass or fail our energies of oxides' boundaries. The mean error of r²SCAN was 0.83 J/m² for 2 loosely measured polycrystals, MgO and Al₂O₃ (45% of their size). Two or three ordered boundaries stood for each."], "members": [{"member": "HfO2", "r²SCAN": 1.54, "HSE06": 1.493, "PBEsol": 1.52}, {"member": "ZrO2", "r²SCAN": 1.466, "HSE06": 1.409, "PBEsol": 1.403}], "agreement": {"margin": 0.02, "all methods": {"on_each_member's_sign": {"agree": 2, "disagree": 0}, "on_each_pair's_order": {"agree": 1, "disagree": 0}}, "HSE06 against r²SCAN": {"on_each_member's_sign": {"agree": 2, "disagree": 0}, "on_each_pair's_order": {"agree": 1, "disagree": 0}, "mean_difference": -0.052, "mean_absolute_difference_as_percent_of_the_mean_size": 3.5, "mean_absolute_difference_in_changes_between_members_as_percent_of_their_mean_size": 13.5}, "PBEsol against r²SCAN": {"on_each_member's_sign": {"agree": 2, "disagree": 0}, "on_each_pair's_order": {"agree": 1, "disagree": 0}, "mean_difference": -0.0415, "mean_absolute_difference_as_percent_of_the_mean_size": 2.8, "mean_absolute_difference_in_changes_between_members_as_percent_of_their_mean_size": 58.1}}}, {"quantity": "the work of separation, in J/m²", "methods_and_checks": ["DFT at 0 K in the DFT code, on the lowest form that a search with potentials found, but for any that was set aside. r²SCAN relaxed it, and HSE06 and PBEsol are single points, scaled to their own bulk volumes. The boundary has the crystal's own composition. The parted faces keep the boundary's repeat, with no larger reconstruction, and may keep part of the boundary. A larger repeat or a further search may find a weaker cut. Too few measurements could be compared to pass or fail our energies of oxides' boundaries. The mean error of r²SCAN was 0.83 J/m² for 2 loosely measured polycrystals, MgO and Al₂O₃ (45% of their size). Two or three ordered boundaries stood for each."], "members": [{"member": "HfO2", "r²SCAN": 2.08, "HSE06": 1.87, "PBEsol": 1.87}, {"member": "ZrO2", "r²SCAN": 1.84, "HSE06": 1.66, "PBEsol": 1.7}], "agreement": {"margin": 0.04, "all methods": {"on_each_member's_sign": {"agree": 2, "disagree": 0}, "on_each_pair's_order": {"agree": 1, "disagree": 0}}, "HSE06 against r²SCAN": {"on_each_member's_sign": {"agree": 2, "disagree": 0}, "on_each_pair's_order": {"agree": 1, "disagree": 0}, "mean_difference": -0.195, "mean_absolute_difference_as_percent_of_the_mean_size": 9.9, "mean_absolute_difference_in_changes_between_members_as_percent_of_their_mean_size": 12.5}, "PBEsol against r²SCAN": {"on_each_member's_sign": {"agree": 2, "disagree": 0}, "on_each_pair's_order": {"agree": 1, "disagree": 0}, "mean_difference": -0.175, "mean_absolute_difference_as_percent_of_the_mean_size": 8.9, "mean_absolute_difference_in_changes_between_members_as_percent_of_their_mean_size": 29.2}}}, {"quantity": "the excess volume, in Å³/Å²", "methods_and_checks": ["DFT at 0 K in the DFT code, on the lowest form that a search with potentials found, but for any that was set aside. r²SCAN relaxed it, and HSE06 and PBEsol are single points, scaled to their own bulk volumes. The boundary has the crystal's own composition. The parted faces keep the boundary's repeat, with no larger reconstruction, and may keep part of the boundary. A larger repeat or a further search may find a weaker cut. Too few measurements could be compared to pass or fail our energies of oxides' boundaries. The mean error of r²SCAN was 0.83 J/m² for 2 loosely measured polycrystals, MgO and Al₂O₃ (45% of their size). Two or three ordered boundaries stood for each."], "members": [{"member": "HfO2", "r²SCAN": 0.6}, {"member": "ZrO2", "r²SCAN": 0.55}]}]}